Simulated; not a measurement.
{"formula": "Ba2CaAlSi2", "space_group": "Ibam", "property": "relaxed structure and formation energy", "method": {"name": "r²SCAN", "program": "dft", "known_error": "On alloys and other crystals with few anions or none in our tests, it missed measured formation enthalpies by 0.05 eV per atom and volumes by 1.5% on average. Its competing phases and elements may have used any of our builds. Put on one zero, their energies agreed within 0.13 meV per atom in nine of ten, but about one magnetic run in fifty ended in another state."}, "notes": ["A learned potential took the relaxation's first steps, and DFT finished it. No distortion of lower symmetry was looked for, except any that an order of spins or orbitals brings, so the crystal may be unstable against one.", "The hull is built from a list of measured and predicted phases of these elements, in the same method. Most of those were relaxed by a learned potential and then loosely by DFT, which in a few left the potential's cell as it was.", "The states at the Fermi level are averaged over about 0.1 eV.", "The formation energy is relative to bcc Ba, fcc Ca, fcc Al and diamond Si.", "Our list of phases has no other structure of this formula, so none was compared."], "caution": "Some of these results are doubtful; see the notes after them.", "values": {"formation_energy_eV_per_atom": -0.432, "energy_above_hull_meV_per_atom": 72, "cohesive_energy_eV_per_atom": 3.61, "band_gap_eV": 0.0, "states_at_fermi_level_per_eV_per_atom": 0.47, "unenhanced_sommerfeld_coefficient_mJ_per_K2_per_mol_of_atoms": 1.12, "density_g_per_cm3": 3.68, "volume_Å3_per_atom": 29.9, "magnetic_order": "ferromagnetic", "kind_of_order_is_decided_in_this_method": false, "net_moment_μB_per_formula_unit": 0.81, "dimensions_of_bonding": 3, "is_polar": false, "nearest_neighbours_Å": {"Al–Si": 2.63, "Ca–Si": 2.97, "Ba–Si": 3.29}, "neighbours": {"Ba": "5 Si at 3.29 to 3.99 Å, 2 Al at 3.50 Å, 2 Ca at 3.72 Å and 4 Ba (2 at 4.07 and 2 at 4.14 Å) [1 more Si at 4.23 Å]", "Ca": "4 Si at 2.97 Å, 2 Ca at 3.41 Å, 2 Al at 3.52 Å and 4 Ba at 3.72 Å", "Al": "4 Si at 2.63 Å, 2 Al at 3.41 Å and 4 Ba at 3.50 Å", "Si": "2 Al at 2.63 Å (81° apart), 2 Ca at 2.97 Å and 4 Ba (1 at 3.29, 1 at 3.52 and 2 at 3.65 Å) [1 more Ba at 3.99 Å]"}, "lowest_mixture_of_other_formulas": [{"formula": "Ba3Al2Si2", "space_group": "Immm", "share_of_atoms": 0.583, "formation_energy_eV_per_atom": -0.46, "structure_is_from": "the Materials Project"}, {"formula": "BaCaSi", "space_group": "Pnma", "share_of_atoms": 0.25, "formation_energy_eV_per_atom": -0.535, "structure_is_from": "the Materials Project"}, {"formula": "CaSi", "space_group": "Cmcm", "share_of_atoms": 0.167, "formation_energy_eV_per_atom": -0.609, "structure_is_from": "the Materials Project"}], "energy_above_that_mixture_meV_per_atom": 72}, "structure": {"cell": {"a": 7.041, "b": 14.939, "c": 6.822}, "sites": [["Ba", "8j", 0.2173, 0.3229, 0], ["Ca", "4a", 0, 0, 0.25], ["Al", "4b", 0.5, 0, 0.25], ["Si", "8j", 0.2115, 0.59, 0]], "relaxed_in": "r²SCAN", "before_relaxation": {"source": "a calculated one from the Alexandria database", "space_group": "Ibam", "cell": {"a": 7.075, "b": 14.934, "c": 6.839}, "sites": [["Ba", "8j", 0.2155, 0.3235, 0], ["Ca", "4a", 0, 0, 0.25], ["Al", "4b", 0.5, 0, 0.25], ["Si", "8j", 0.2134, 0.5911, 0]]}}, "notes_on_the_results": {"notes": ["The magnetic order is undecided, since a rougher run with opposed spins, which are slight within the atomic spheres, ended near or below parallel spins and wasn't followed up. DFT often gives a metal weak moments that the real one lacks, so this one's may not be real."]}, "run_times": {"relaxation_and_ground_state": ["The learned potential PET-MAD, first guess at the structure, which DFT may not use (12 atoms): 14 s on 4 vCPUs (AMD EPYC).", "r²SCAN single point, 2 runs (12 atoms): 12 s (128 k-points, light settings) and 15 s (32 k-points, spin-polarised) on 4 vCPUs (AMD EPYC).", "r²SCAN single point, 9 runs: from 6 s (12 atoms, 256 k-points) to 19 s (12 atoms, 128 k-points, spin-polarised, light settings) on 16 vCPUs (AMD EPYC), summing to 1.9 min.", "r²SCAN relaxation, 2 runs (12 atoms, 120 k-points): 11 s (5 steps) and 20 s (spin-polarised, 6 steps) on 16 vCPUs (AMD EPYC).", "r²SCAN single point with band energies (12 atoms, 256 k-points, bands at 115 k-points, spin-polarised): 34 s on 16 vCPUs (AMD EPYC).", "Together these used 51 vCPU-minutes."]}}